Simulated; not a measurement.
{"formula": "K2PaTaO6", "space_group": "P4mm", "property": "effective masses", "method": {"name": "r²SCAN without spin–orbit coupling or phonons, as the bare bands' conductivity masses, averaged over each edge's carriers at 300 K", "program": "The DFT code and BoltzTraP2 26.3.1"}, "notes": ["A carrier's mass is the harmonic mean over directions.", "The distance to the next band is the least at one k-point, among the states within 0.1 eV of the edge.", "A density-of-states mass gives the effective density of states at 300 K, and can lie under the conductivity mass where a band isn't parabolic.", "Values are capped at 50 mₑ. A heavier mass is only rough, and the interpolation's noise can make it far too light.", "In reality an actinide's 5f bands are much changed by spin–orbit coupling and by correlation, which are left out, so the figures for any edge that is made of them are only a rough guide.", "The remaining notes are on the crystal's structure and ground state.", "Few compounds of Pa have been made, so a missing competing phase is likelier than usual.", "Where empty 5f levels set the gap, that in r²SCAN can be far narrower than a hybrid functional's, and we haven't tested it against measurement.", "With spin–orbit coupling a gap in r²SCAN is usually too narrow, so it needn't be nearer the real one than the gap without."], "caution": "Some of these results are doubtful; see the notes after them.", "structure": {"cell": {"a": 5.869, "c": 4.303}, "sites": [["K", "2c", 0.5, 0, 0], ["Pa", "1a", 0, 0, 0.4802], ["Ta", "1b", 0.5, 0.5, 0.5333], ["O", "1a", 0, 0, 0.979], ["O", "1b", 0.5, 0.5, 0.9596], ["O", "4d", 0.2625, 0.2625, 0.4723]], "relaxed_in": "r²SCAN", "starting_structure": "a calculated one from the Alexandria database"}, "values": {"electron_mass_mₑ": 23, "electron_masses_by_direction_mₑ": {"in the ab plane": 27, "along c": 18}, "electron_density_of_states_mass_mₑ": 12, "effective_density_of_conduction_states_at_300_K_per_cm3": 1e+21, "conduction_bottom_at": "Z", "distance_to_the_next_conduction_band_eV": 0.09, "hole_mass_mₑ": 2.7, "hole_masses_by_direction_mₑ": {"in the ab plane": 1.8, "along c": "over 50"}, "hole_density_of_states_mass_mₑ": 5.5, "effective_density_of_valence_states_at_300_K_per_cm3": 3.2e+20, "valence_top_at": "Z", "distance_to_the_next_valence_band_eV": 0.16}, "ground_state": {"method": "r²SCAN", "program": "dft", "energy_above_hull_meV_per_atom": 18, "magnetic_order": "none"}, "notes_on_the_results": {"notes": ["Holes, whose edge lies at Z: 1.84 mₑ in the ab plane and 320 along c, with a harmonic mean of 2.75. Their density-of-states mass, with all bands and valleys, is 5.48 mₑ. At the edge's own wavevector, the next band lies 0.23 eV lower. Among the states within 0.1 eV of the edge, that vertical distance falls to about 0.16 eV.", "HSE06 puts the conduction bottom at Γ, so the electrons' masses may differ from these."], "on_the_method": {"known_error": "We have no test on bands as narrow as its electrons', whose masses depend strongly on the functional, and whose real carriers often hop as small polarons."}}, "run_times": {"this_property": ["r²SCAN single point with band energies (10 atoms, 72 k-points, bands at 48 k-points): 14 s on 4 vCPUs (Intel Xeon).", "r²SCAN single point with band energies, 4 runs (10 atoms, 72 k-points): from 8 s (bands at 223 k-points) to 20 s (bands at 248 k-points) on 16 vCPUs, summing to 51 s.", "BoltzTraP2, band interpolation and Boltzmann transport (10 atoms, 6 bands, 487 irreducible k-points): 6 s on 4 vCPUs (Intel Xeon).", "Together these used 15 vCPU-minutes."]}}